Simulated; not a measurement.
{"formula": "DyRh3B2", "space_group": "P6/mmm", "property": "surface energy and work function", "of": {"face": "(0 0 0 1)", "terminations": ["half a plane of Rh, with DyB2 at 1.56 Å beneath it as cut", "half a plane of Rh, with DyB2 at 1.56 Å beneath it as cut"]}, "method": {"name": "r²SCAN on a slab", "program": "our DFT code", "known_error": "In our r²SCAN tests, work functions were 0.2 eV too low on average and up to 0.7 (37 faces of 16 crystals), and five elements' mean surface energies within 21% of measurement; compounds' are untested."}, "notes": ["The surface stress is rough: in our test on one face of a metal, it went from 0.8 to 1.9 N/m with the mesh and the thickness.", "The cut leaves half of one plane on each side, and a face that ends in a whole plane can have very different values.", "The cut breaks 27.9 Rh–Rh (2.69 to 3.11 Å), 23.9 Dy–Rh (3.11 Å), 23.9 Rh–B (2.20 Å) and 4.0 Dy–Dy (3.11 Å) bonds per nm², for the two new faces together.", "The slab's two sides end in the same planes, but their atoms may lie differently, so its energy and stress are their means, and any pair of numbers has one for each.", "The slab is bare and stoichiometric. A learned potential (PET-OMat) chose its cut and starting positions, from which r²SCAN relaxed it, with its middle held. A reconstruction may have been missed, and no other thickness was tried.", "The remaining notes are on the crystal's structure and ground state.", "Dy is calculated as trivalent, with its 4f electrons held in the core, so their moment and levels are left out. Its PAW file is pslibrary's, regenerated with an added f projector that was set by agreement with VASP."], "values": {"mean_surface_energy_J_per_m2": 2.23, "work_function_eV": [4.11, 4.1], "mean_tensile_surface_stress_averaged_over_directions_N_per_m": 0.7, "outer_atoms_move_out_from_slab_middle_A": [{"Rh": -0.32}, {"Rh": -0.35}]}, "structure": {"cell": {"a": 5.385, "c": 3.112}, "sites": [["Dy", "1a", 0, 0, 0], ["Rh", "3g", 0.5, 0, 0.5], ["B", "2c", "1/3", "2/3", 0]], "relaxed_in": "r²SCAN", "starting_structure": "a calculated one from the Materials Project", "slab": {"atoms": 60, "thickness_A": 15.6, "surface_cell": {"a": 5.39, "b": 9.33, "gamma": 90.0}}}, "ground_state": {"method": "r²SCAN", "program": "our DFT code", "energy_above_hull_meV_per_atom": 0, "magnetic_order_without_4f_moments": "none"}, "notes_on_the_results": {"notes": ["Another cut of this face gives 2.21 J/m², as the mean of its two sides.", "Another cut of this face gives 2.3 J/m²."]}, "run_times": {"this_property": ["The learned potential PET-OMat, first guess at the structure, which DFT may not use (6 atoms): 9 s on 4 vCPUs (AMD EPYC).", "The learned potential PET-OMat, screening and relaxations of candidate slabs, 3 runs (at most 112 atoms): from 33 s (1 face) to 2.9 min (11 faces) on 16 vCPUs (Intel Xeon), summing to 4.6 min.", "Our DFT code, r²SCAN relaxation in a fixed cell, 6 runs (cell with vacuum): from 22 s (18 atoms, 84 k-points, 4 steps) to 1.9 min (72 atoms, 20 k-points, 7 steps) on 16 vCPUs (AMD EPYC), summing to 7.6 min.", "Our DFT code, r²SCAN single point, 8 runs: from 21 s (12 atoms, 1,386 k-points) to 2.5 min (60 atoms, 66 k-points, cell with vacuum) on 16 vCPUs (AMD EPYC), summing to 10 min.", "Our DFT code, r²SCAN single point, 2 runs (6 atoms): 46 s (2,592 k-points) and 49 s (2,772 k-points) on 4 vCPUs (AMD EPYC).", "Together these used 6.1 vCPU-hours.", "These runs were for 6 cuts of its faces together."]}}